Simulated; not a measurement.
{"film": "amorphous In–Ga–Zn oxide (In:Ga:Zn = 2:1:3)", "defect": "one H in an oxygen vacancy", "method": "Plane-wave PAW DFT in VASP 6.6.1, with the potentials In_d, Ga_d_GW, Zn, O and H, at 450 eV, in a periodic amorphous cell of about 72 metal atoms, made self-consistent at the one k-point (¼, ¼, ¼). Each run begins with a rough one in PBEsol, which in a charged cell gives a BRMIX warning, as it starts from neutral atoms. Every run is a single point at a structure that r²SCAN relaxed in our DFT code, in a cell that a learned potential had quenched. A defect's structure is a minimum from a search about one site. It needn't be the lowest there, nor its charge the stable one. The cell has one defect for about 100 O, and a uniform background cancels any charge. Its O are matched to the perfect film's by the least movement, which also names any vacant site, and a distance from the defect is from the nearest of that site and its H. r²SCAN and LAK are meta-GGAs, and HSE06 is a screened hybrid. A quadrupole coupling, as NMR sees it, is C_Q = eQV_zz/h, where V_zz is the largest principal value in size of the electric field gradient at the nucleus, with the atoms at rest and no spin. η is that tensor's asymmetry, from 0 to 1, and near 1 the sign of C_Q means little. Q is 2.85783 for ²H, −25.58 for ¹⁷O, 772 for ¹¹⁵In, 107 for ⁷¹Ga and 122 for ⁶⁷Zn, in mb (Pyykkö, Mol. Phys. 116, 1328, 2018), the last good to 8%. The cores are frozen, so their polarisation is left out. The atoms described are any H, any hydroxyl's O, the nearest metal to any H on metal and, where electrons are trapped, the nearby metal or pair of metals whose spheres gain most s electrons in r²SCAN. Beside an H, those must also match the metals that hold the electrons in our DFT code. If that leaves no O or no metal, the most changed one is added, which is that within 4 Å whose 1s level the defect moves most, up or down. In, Ga and Zn count as bonded to O within 2.65, 2.35 and 2.5 Å, and to H within 2.45, 2.2 and 2.25, and H to O within 1.3.", "film's_making": "The film is modelled by 7 cubic, periodic and stoichiometric cells of 162 atoms, with no surface and no hydrogen of their own. A learned potential cooled each from a melt, at 10 K/ps from 1,900 to 700 K, at no pressure. 3 more of this film's cells were dropped for beginning to crystallise. r²SCAN relaxed the cells to zero pressure, though a cube keeps a shear stress of about 1 GPa, and aged them: it put a vacancy (neutral, and +2) or a proton at each O, or a hydride beside each metal atom, relaxed, undid that and relaxed again, and kept any form that was over 0.04 eV lower with no O–O or metal–metal bond. A wider search can still find lower ones. A sputtered or ALD film isn't made so, and its structure may differ.", "known_errors": "Against PySCF's r²SCAN with all electrons in 11 small molecules, the gradients at In, Ga and Zn were on average 10 to 12% too small with the usual potentials, and 2 to 4% with semicore ones, which free the next s and p shells. With either they were about 4% too small at O, and 3% too large at H. In four cells of amorphous InGaZnO₄, semicore potentials raised In's by 10%, Ga's by 9% and Zn's by 4%. No value here is corrected for that. In five defects' cells with the usual potentials, a cutoff of 600 eV or four k-points moved an element's in r²SCAN by under 1% on average. No larger cell was tried, and no second code has repeated a film.", "lab_check": "Against seven measured couplings of Zn, Ga and O in crystalline oxides and hydroxides, r²SCAN's median miss was 20%, which misses our bar of 15%, LAK's 20% and HSE06's 18%. r²SCAN's were 20 to 26% too small at three Ga, 43% at the one Zn, and up to 17% too large at three O. With semicore potentials, which we tried afterwards, its median miss was 18%. We found none at In or H, or in a film.", "series": "Quadrupole couplings: single H atoms in oxygen vacancies in amorphous In–Ga–Zn oxide (In:Ga:Zn = 2:1:3)", "cell": {"name": "cell 5, site 88", "atoms_with_no_defect": "In24 Ga12 Zn36 O90", "side_Å": 12.71, "film's_density_g/cm³": 6.06}, "charge": "+1", "hydrogen_is": "H on metal", "metals_about_the_vacant_site_in_the_perfect_film": "InZn2", "atoms_within_4_Å_of_the_defect_or_described_below,_by_their_numbers_in_this_cell,_xyz_in_Å": "the vacant site: -0.26 -0.04 -0.04; H 161: 0.00 0.00 0.00; Zn 62: 1.09 0.21 -1.25; In 19: 0.60 -0.03 1.81; Zn 63: -2.85 -0.04 -0.43; O 126: 2.32 1.15 1.38; O 150: 0.22 1.16 -2.70; O 77: 1.96 -1.53 -1.62; O 117: -2.72 -1.75 0.48; O 139: -0.85 -0.97 2.87; O 138: -2.65 1.90 -0.74; Zn 46: 2.66 -1.96 0.03; O 89: 0.25 -3.35 0.04; O 98: -2.67 -0.20 -2.38; O 114: 2.35 -1.42 1.97; Zn 37: -1.65 1.73 -2.56; Zn 59: 0.52 -2.78 -1.88; O 118: 2.90 0.89 -1.79; O 159: 0.18 1.52 3.28; Ga 30: -1.63 -3.38 0.41; Zn 64: -2.08 -1.99 -2.53; Zn 57: 3.30 1.83 -0.20; Zn 68: -2.68 -1.49 2.52; Ga 25: -1.94 3.37 0.17; O 91: -0.16 3.87 0.20; O 160: -0.36 -1.97 -3.44", "nuclei": [{"nucleus": "²H of atom 161", "is": "an H on metal", "neighbours_(and_how_many_O_each_metal_has)": "Zn at 1.67 Å (3 O), In at 1.91 Å (4 O); nearest O at 2.94 and 2.95 Å", "C_Q_MHz": {"r²SCAN": 0.053, "LAK": 0.055, "HSE06": 0.055}, "η": {"r²SCAN": 0.52, "LAK": 0.52, "HSE06": 0.53}}, {"nucleus": "¹⁷O of atom 117", "is": "the most changed O within 4 Å", "neighbours_(and_how_many_O_each_metal_has)": "Zn at 1.94 Å (4 O), Ga at 1.96 Å (5 O), Zn at 2.03 Å (4 O), Zn at 2.06 Å (5 O)", "from_the_defect_Å": 3.04, "in_the_perfect_film": "Ga at 1.94 Å (5 O), Zn at 2.00 Å (4 O), Zn at 2.00 Å (4 O), Zn at 2.05 Å (4 O)", "moved_from_there_Å": 0.01, "in_the_perfect_film_in_r²SCAN": {"C_Q_MHz": -2.21, "η": 0.53}, "C_Q_MHz": {"r²SCAN": -2.68, "LAK": -2.56, "HSE06": -2.79}, "η": {"r²SCAN": 0.56, "LAK": 0.64, "HSE06": 0.51}}, {"nucleus": "⁶⁷Zn of atom 62", "is": "the nearest metal to an H on metal", "neighbours": "O at 1.94, 1.98 and 2.01 Å; H at 1.67 Å; nearest metal Zn at 2.79 Å", "from_the_defect_Å": 1.67, "in_the_perfect_film": "O at 1.88, 1.99, 2.00 and 2.03 Å; nearest metal Zn at 2.76 Å", "moved_from_there_Å": 0.09, "in_the_perfect_film_in_r²SCAN": {"C_Q_MHz": 31.6, "η": 0.63}, "C_Q_MHz": {"r²SCAN": 24.6, "LAK": 25.1, "HSE06": 25.0}, "η": {"r²SCAN": 0.16, "LAK": 0.15, "HSE06": 0.16}}], "other_atoms_within_4_Å": {"columns": "the atom (and its neighbours), its distance from the defect in Å, C_Q in MHz in the perfect film in r²SCAN, the same here in r²SCAN, LAK and HSE06, and η here in r²SCAN", "rows": ["In 19 (4 O and 1 H, was 5 O) 1.91 272 -310 -307 -332 0.61", "Zn 63 (4 O) 2.62 23.6 26.7 27.2 27.5 0.83", "O 126 (In3Zn) 2.94 -2.59 -2.80 -2.58 -2.86 0.51", "O 150 (Zn4) 2.95 1.63 -1.00 0.90 -1.11 0.91", "O 77 (Zn4) 2.97 1.85 1.76 1.76 1.77 0.30", "O 139 (In2Zn) 3.11 5.31 5.76 5.33 6.02 0.41", "O 138 (GaZn3) 3.16 -2.41 -2.70 -2.49 -2.85 0.56", "Zn 46 (4 O) 3.30 -29.4 -28.6 -28.9 -30.0 0.47", "O 89 (InGaZn) 3.35 4.31 4.28 4.04 4.44 0.62", "O 98 (InZn3) 3.36 3.75 2.70 2.58 2.81 0.30", "O 114 (In2GaZn) 3.38 -1.86 -1.93 -1.79 -2.04 0.92", "Zn 37 (5 O) 3.38 7.2 7.1 7.3 7.4 0.61", "Zn 59 (5 O) 3.39 12.0 11.1 11.3 11.3 0.88", "O 118 (Zn4) 3.52 -2.76 -2.88 -2.78 -2.92 0.42", "O 159 (In4) 3.62 -3.44 -3.45 -3.18 -3.67 0.65", "Ga 30 (5 O) 3.63 13.3 15.7 15.7 16.2 0.19", "Zn 64 (4 O) 3.65 -24.2 -23.1 -23.3 -24.3 0.67", "Zn 57 (4 O) 3.78 25.1 25.7 26.2 26.2 0.66", "Zn 68 (5 O, was 4 O) 3.81 20.9 21.5 21.8 21.6 0.60", "Ga 25 (4 O) 3.82 -12.3 -11.8 -11.7 -12.3 0.60", "O 91 (InGaZn) 3.88 5.08 4.94 4.64 5.09 0.50", "O 160 (InZn3) 3.90 -2.92 -2.89 -2.77 -3.02 0.83"]}, "run_times": ["r²SCAN ground state, with core levels and field gradients, in VASP, 2 runs (162 atoms): 600 to 653 s each on 16 vCPUs (AMD EPYC).", "LAK ground state, with core levels and field gradients, in VASP (162 atoms): 802 s on 16 vCPUs (Intel Xeon).", "HSE06 ground state, with core levels and field gradients, in VASP (162 atoms): 2,934 s on 16 vCPUs (Intel Xeon)."]}